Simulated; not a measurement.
{"formula": "CaSnF6", "space_group": "R-3", "property": "point defect", "of": {"defect": "interstitial Ca"}, "method": {"name": "r²SCAN supercell at one k-point, searched from several starting structures in PBEsol, corrected for its size, and set against HSE06's band edges", "program": "VASP 6.6.1, with our DFT code for the band edges and the permittivity, and pydefect 0.10.1 for the correction"}, "notes": ["Charges from +2 to −2 were calculated, in a supercell of 48 atoms whose images lie 10.0 Å apart. There, at one mean-value k-point, away from Γ, VASP relaxed eleven defect structures with PBEsol, and then, with r²SCAN, the best at each charge that the defect held. A relaxation stops, often at its first step in the second functional, once it is predicted to gain under 4 meV more in the first or 8 meV in the second, and that gain is counted. One that runs out of steps may have up to 50 meV left. The size correction (after Kumagai and Oba) uses a static permittivity of 4.6 to 4.9 by axis.", "Only its likeliest places were calculated, so a lower one may have been missed. Only the nearest neighbours are listed, so longer bonds may be left out.", "The remaining notes are on the crystal's structure and ground state.", "The gap of a halide in r²SCAN is typically 25 to 35% too narrow, by our tests."], "caution": "Some of these results are doubtful; see the notes after them.", "structure": {"cell": {"a": 5.678, "c": 14.707}, "sites": [["Ca", "3a", 0, 0, 0], ["Sn", "3b", 0, 0, 0.5], ["F", "18f", 0.0237, 0.4214, 0.2442]], "relaxed_in": "r²SCAN", "starting_structure": "a calculated one from the Materials Project"}, "values": {"stable_charges": null, "transition_levels": null, "formation_energy_with_fermi_level_at_valence_band_top_eV": null, "formation_energy_with_fermi_level_in_mid_gap_eV": null}, "ground_state": {"method": "r²SCAN", "program": "our DFT code", "energy_above_hull_meV_per_atom": 0, "magnetic_order": "none"}, "notes_on_the_results": {"notes": ["The band edges are HSE06's, by our DFT code, 8.1 eV apart. Aligned by the mean electrostatic potential, HSE06's valence-band top lies 1.12 eV below r²SCAN's, and its conduction-band bottom 0.32 eV above r²SCAN's, whose gap is 6.71 eV with the supercell's settings. These values leave out spin–orbit coupling, which hardly changes the ground state's gap. Unless it is said below, a deep level stays put while those edges move, so its depth changes by that edge's shift.", "The defect's levels aren't settled, since at a charge of −1 and −2 the whole cell rearranged. Started from the same rearrangement, the perfect supercell gains nothing that matters in PBEsol, so the rearrangement is the defect's own, and reaches too far for this cell.", "The study goes on without counting those runs of the defect, so none of the numbers below is settled. That leaves no calculated state at a charge of −1, though one there may be stable. It may lie far lower, so any formation energy below may be far too high, and any charge beyond those that were calculated is a guess. As the Fermi level rises through the gap, the defect's charge goes from +2 to +1, then 0, then −2. (+2/+1) lies 4.65 eV above the valence-band top and 3.50 eV below the conduction-band bottom: its electron traps itself on a single Sn (one with 6 F neighbours). That comes from the closed shell's own orbital, counted from the band edge, which avoids the self-interaction that spreads such a carrier. This level moves with that edge, so HSE06's shift is no part of its depth. In our tests an electron that spreads this far over its neighbours came out up to 1 eV deeper than in HSE06, where that charge often wasn't stable. (+1/0) isn't settled: it comes out 7.09 eV above the valence-band top and 1.05 eV below the conduction-band bottom, but would move towards the trapped electron's level by as much as that one is too deep. The crossing (+2/0) doesn't depend on that, and lies 5.87 eV above the valence-band top. (0/−2) isn't settled: at a charge of −1, a state that holds its hole may be missing. Whatever that state's energy, the charges 0 and −2 cross 7.31 eV above the valence-band top and 0.84 eV below the conduction-band bottom. The charge of 0 may not be stable at all, since the state at a charge of −1 may lie lower.", "At a charge of +2, it has 9 F at 2.29 to 2.66 Å. At a charge of 0, it has 6 F at 2.20 to 2.39 Å, and 3 F atoms have moved 0.7 to 0.8 Å towards it. At a charge of −2, it has 7 F at 2.19 to 2.45 Å, and 3 F atoms have moved 1.1 to 1.2 Å off their sites. At a charge of +1 the defect has the trapped electron. 49% of its orbital is on one Sn, with 49% in all on six F nearby. The Sn's 6 bonds to F, of 1.96 to 2.01 Å, lengthen by between 0.10 and 0.25 Å.", "Formation energy, not settled: −0.85 eV with the Fermi level in mid-gap (−9.00 eV at the valence-band top and 1.07 eV at the conduction-band bottom), under the conditions of growth that favour the defect most, with a chemical potential, counted from the element at 0 K, of −6.15 eV for Ca, in equilibrium with solid CaF₂ from the Materials Project and solid CaSn₂F₆ from the Materials Project. Under the conditions that favour it least, it costs 5.12 eV more. Where the energy is below zero, the defect would form until it had moved the Fermi level.", "At a charge of +1 the defect can capture a hole from the valence-band top, which frees 4.65 eV. Its luminescence isn't settled, since its levels aren't, so these numbers are only for information. The atoms then move, by 3.8 amu^½ Å in mass-weighted distance, and give 2.25 eV to phonons, so the emission peaks at 2.40 eV. Of that relaxation, 0.55 eV is the correction for the cell's size, mostly for the ions' polarisation beyond it. The motion and its forces are only those within the cell. By the forces that set off that motion, the phonons' mean energy is 53 meV, and so the Huang–Rhys factor is 42. That makes the band 0.81 eV wide at half its height in the cold, and 0.93 eV at 300 K. The two states' parabolas cross 0.64 eV up, which is the classical barrier to capture without light. Any error in HSE06's gap passes into these energies.", "At a charge of 0 and −2 at least one starting structure didn't settle, or rearranged the whole cell, and is left out. At a charge of −2 the defect has more electrons than its kind usually holds. The extra electrons may be trapped on the host's atoms beside it, and no run shows whether they would be lower if trapped far away.", "These further numbers aren't settled. States at a charge of −1 and −2 aren't counted, since the whole cell rearranged. If they are counted, then by r²SCAN's own states, at +2, +1, 0, −1 and −2, without the trapped one, the metastable (−1/−2) lies 0.96 eV below the conduction-band bottom, (0/−2) lies 0.87 eV below the conduction-band bottom and the uncounted state at a charge of −1 misses being stable by 0.08 eV."], "on_the_method": {"known_error": "This sort of defect wasn't checked systematically, but donors' levels deeper than 0.1 eV were 0.4 eV from measured ones on average, and anion vacancies' 0.6 eV; formation energies were 0.5 eV off for Schottky and Frenkel pairs, nearly all in halides, and a like calculation of neutral oxygen vacancies was 0.8 eV off."}}, "run_times": {"this_property": ["Our DFT code, r²SCAN single point (8 atoms, 4×4×4 k-mesh): 5 s on 4 vCPUs (AMD EPYC).", "Our DFT code, HSE06 single point (8 atoms, 50 k-points): 15 s on 16 vCPUs (AMD EPYC).", "Our DFT code, r²SCAN single point with band energies (8 atoms, 5×5×5 k-mesh, bands at 4 k-points): 6 s on 4 vCPUs (AMD EPYC).", "Our DFT code, r²SCAN DFPT Γ-point phonons, permittivity and Born charges with their ground state (8 atoms, 4×4×4 k-mesh, further k-points of its own for the field's response): 10 s on 16 vCPUs (AMD EPYC).", "pydefect, finite-size charge corrections, 20 runs: 2 to 3 s each on 4 vCPUs (AMD EPYC), summing to 56 s.", "Its runs, timed or not, include those on the perfect crystal, and any on an element, but not those behind its hull of competing phases."]}}